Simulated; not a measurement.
{"series": "Cr adatoms on metals' fcc (110) faces", "what_changes": "the substrate's metal", "about": "These values are gathered from the members' own records, and the series may have further members that aren't given here. A pair of members is compared in the methods that have both. The methods disagree on it if two put it in opposite orders, each by more than any stated margin, and it's otherwise too close to tell if one is within that margin. Signs are counted likewise. A percentage is null where the mean size is within the margin. Agreement between methods doesn't show that they're right.", "quantities": [{"quantity": "barrier for hopping, in the easiest direction, in eV", "methods_and_checks": ["Plane-wave PAW in the DFT code. Sites and paths were searched on a learned potential that was corrected to each member's first method, and were converged in every semilocal one, while any hybrid's values are single points. A barrier for hopping is the highest saddle on the lowest route that was found from the adatom's lowest site to a copy of it, less that site's energy. On flat faces, mostly of metals, r²SCAN+rVV10's barriers have a median error of 26% against 87 measurements, which misses our mark of 20%."], "members": [{"member": "Al(110)", "note": "Its own record lists a doubt, and the adatom is only metastable on the surface. A rearranged structure has an adsorption energy of -3.58 eV in r²SCAN+rVV10.", "r²SCAN+rVV10": 0.498, "PBEsol": 0.454, "RPBE": 0.465}, {"member": "Cu(110)", "r²SCAN+rVV10": 0.166, "PBEsol": 0.184, "RPBE": 0.162}, {"member": "Rh(110)", "note": "Its own record lists a doubt.", "PBEsol": 0.194, "r²SCAN+rVV10": 0.258, "RPBE": 0.212}, {"member": "Ag(110)", "r²SCAN+rVV10": 0.221, "PBEsol": 0.245, "RPBE": 0.202}, {"member": "Ir(110)", "note": "Its own record lists a doubt.", "PBEsol": 0.422, "r²SCAN+rVV10": 0.39, "RPBE": 0.37}], "agreement": {"margin": 0.02, "all methods": {"on_each_member's_sign": {"agree": 5, "disagree": 0}, "on_each_pair's_order": {"agree": 8, "disagree": 1, "too_close_to_tell": 1}}, "PBEsol against r²SCAN+rVV10": {"on_each_member's_sign": {"agree": 5, "disagree": 0}, "on_each_pair's_order": {"agree": 8, "disagree": 1, "too_close_to_tell": 1}, "mean_difference": -0.0068, "mean_absolute_difference_as_percent_of_the_mean_size": 11.9, "mean_absolute_difference_in_changes_between_members_as_percent_of_their_mean_size": 31.2}, "RPBE against r²SCAN+rVV10": {"on_each_member's_sign": {"agree": 5, "disagree": 0}, "on_each_pair's_order": {"agree": 9, "disagree": 0, "too_close_to_tell": 1}, "mean_difference": -0.0244, "mean_absolute_difference_as_percent_of_the_mean_size": 8.0, "mean_absolute_difference_in_changes_between_members_as_percent_of_their_mean_size": 11.8}}}, {"quantity": "barrier for hopping, in any other direction, in eV", "methods_and_checks": ["Plane-wave PAW in the DFT code. Sites and paths were searched on a learned potential that was corrected to each member's first method, and were converged in every semilocal one, while any hybrid's values are single points. A barrier for hopping is the highest saddle on the lowest route that was found from the adatom's lowest site to a copy of it, less that site's energy. On flat faces, mostly of metals, r²SCAN+rVV10's barriers have a median error of 26% against 87 measurements, which misses our mark of 20%."], "members": [{"member": "Al(110)", "note": "Its own record lists a doubt, and the adatom is only metastable on the surface. A rearranged structure has an adsorption energy of -3.58 eV in r²SCAN+rVV10.", "r²SCAN+rVV10": 1.225, "PBEsol": 1.45, "RPBE": 1.16}, {"member": "Cu(110)", "r²SCAN+rVV10": 1.096, "PBEsol": 1.247, "RPBE": 1.005}, {"member": "Rh(110)", "note": "Its own record lists a doubt.", "PBEsol": 1.251, "r²SCAN+rVV10": 1.163, "RPBE": 1.048}, {"member": "Ag(110)", "r²SCAN+rVV10": 1.019, "PBEsol": 1.167, "RPBE": 0.901}, {"member": "Ir(110)", "note": "Its own record lists a doubt.", "PBEsol": 1.258, "r²SCAN+rVV10": 1.191, "RPBE": 1.047}], "agreement": {"margin": 0.02, "all methods": {"on_each_member's_sign": {"agree": 5, "disagree": 0}, "on_each_pair's_order": {"agree": 7, "disagree": 0, "too_close_to_tell": 3}}, "PBEsol against r²SCAN+rVV10": {"on_each_member's_sign": {"agree": 5, "disagree": 0}, "on_each_pair's_order": {"agree": 7, "disagree": 0, "too_close_to_tell": 3}, "mean_difference": 0.136, "mean_absolute_difference_as_percent_of_the_mean_size": 11.9, "mean_absolute_difference_in_changes_between_members_as_percent_of_their_mean_size": 74.8}, "RPBE against r²SCAN+rVV10": {"on_each_member's_sign": {"agree": 5, "disagree": 0}, "on_each_pair's_order": {"agree": 9, "disagree": 0, "too_close_to_tell": 1}, "mean_difference": -0.107, "mean_absolute_difference_as_percent_of_the_mean_size": 9.4, "mean_absolute_difference_in_changes_between_members_as_percent_of_their_mean_size": 36.5}}}, {"quantity": "barrier for exchange with a surface atom, in eV", "methods_and_checks": ["Plane-wave PAW in the DFT code. Sites and paths were searched on a learned potential that was corrected to each member's first method, and were converged in every semilocal one, while any hybrid's values are single points. In an exchange the adatom takes a surface atom's place, and that atom becomes the adatom. On flat faces, mostly of metals, r²SCAN+rVV10's barriers have a median error of 26% against 87 measurements, which misses our mark of 20%."], "members": [{"member": "Al(110)", "note": "Its own record lists a doubt, and the adatom is only metastable on the surface. A rearranged structure has an adsorption energy of -3.58 eV in r²SCAN+rVV10.", "r²SCAN+rVV10": 0.306, "PBEsol": 0.242, "RPBE": 0.268}, {"member": "Cu(110)", "r²SCAN+rVV10": 0.32, "PBEsol": 0.299, "RPBE": 0.243}, {"member": "Rh(110)", "note": "Its own record lists a doubt.", "PBEsol": 0.529, "r²SCAN+rVV10": 0.574, "RPBE": 0.51}, {"member": "Ag(110)", "r²SCAN+rVV10": 0.241, "PBEsol": 0.26, "RPBE": 0.17}, {"member": "Ir(110)", "note": "Its own record lists a doubt.", "PBEsol": 0.985, "r²SCAN+rVV10": 1.055, "RPBE": 0.92}], "agreement": {"margin": 0.02, "all methods": {"on_each_member's_sign": {"agree": 5, "disagree": 0}, "on_each_pair's_order": {"agree": 8, "disagree": 1, "too_close_to_tell": 1}}, "PBEsol against r²SCAN+rVV10": {"on_each_member's_sign": {"agree": 5, "disagree": 0}, "on_each_pair's_order": {"agree": 8, "disagree": 0, "too_close_to_tell": 2}, "mean_difference": -0.0362, "mean_absolute_difference_as_percent_of_the_mean_size": 8.8, "mean_absolute_difference_in_changes_between_members_as_percent_of_their_mean_size": 11.7}, "RPBE against r²SCAN+rVV10": {"on_each_member's_sign": {"agree": 5, "disagree": 0}, "on_each_pair's_order": {"agree": 9, "disagree": 0, "too_close_to_tell": 1}, "mean_difference": -0.077, "mean_absolute_difference_as_percent_of_the_mean_size": 15.4, "mean_absolute_difference_in_changes_between_members_as_percent_of_their_mean_size": 10.9}}}, {"quantity": "adsorption energy, in eV", "methods_and_checks": ["Plane-wave PAW in the DFT code. Sites and paths were searched on a learned potential that was corrected to each member's first method, and were converged in every semilocal one, while any hybrid's values are single points. An adsorption energy is from the clean slab and the free atom, and is negative where the atom binds. Against 26 measured adsorption energies of metal atoms, nearly all on metals, r²SCAN+rVV10's median error is 26% (0.53 eV; always guessing the measured median gives 15%), and it binds too strongly in 21. That misses our mark of 10%."], "members": [{"member": "Al(110)", "note": "Its own record lists a doubt, and the adatom is only metastable on the surface. A rearranged structure has an adsorption energy of -3.58 eV in r²SCAN+rVV10.", "r²SCAN+rVV10": -2.908, "PBEsol": -3.306, "RPBE": -2.658}, {"member": "Cu(110)", "r²SCAN+rVV10": -2.763, "PBEsol": -3.029, "RPBE": -2.268}, {"member": "Rh(110)", "note": "Its own record lists a doubt.", "PBEsol": -4.229, "r²SCAN+rVV10": -3.782, "RPBE": -3.268}, {"member": "Ag(110)", "r²SCAN+rVV10": -2.409, "PBEsol": -2.661, "RPBE": -1.906}, {"member": "Ir(110)", "note": "Its own record lists a doubt.", "PBEsol": -4.685, "r²SCAN+rVV10": -4.273, "RPBE": -3.702}], "agreement": {"margin": 0.02, "all methods": {"on_each_member's_sign": {"agree": 5, "disagree": 0}, "on_each_pair's_order": {"agree": 10, "disagree": 0}}, "PBEsol against r²SCAN+rVV10": {"on_each_member's_sign": {"agree": 5, "disagree": 0}, "on_each_pair's_order": {"agree": 10, "disagree": 0}, "mean_difference": -0.355, "mean_absolute_difference_as_percent_of_the_mean_size": 11.0, "mean_absolute_difference_in_changes_between_members_as_percent_of_their_mean_size": 11.3}, "RPBE against r²SCAN+rVV10": {"on_each_member's_sign": {"agree": 5, "disagree": 0}, "on_each_pair's_order": {"agree": 10, "disagree": 0}, "mean_difference": 0.467, "mean_absolute_difference_as_percent_of_the_mean_size": 14.5, "mean_absolute_difference_in_changes_between_members_as_percent_of_their_mean_size": 13.9}}}]}